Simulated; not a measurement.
{"formula": "BaPdUO6", "space_group": "P-31c", "property": "electric field gradients and quadrupole couplings", "method": {"name": "r²SCAN", "program": "dft", "known_error": "In our tests on 74 crystals, 83 quadrupole couplings of various elements lay typically 10% from the measured ones, and within 25% four times in five, though small ones can be far off."}, "notes": ["The gradients are for atoms at rest. Vzz is the tensor's principal value of largest size. A coupling is the size of eQVzz/h, for the isotope's tabulated quadrupole moment Q (Stone, IAEA, INDC(NDS)-0833, 2021). The gradients are calculated with harder PAW data than usual, which can change the gradients at elements other than U by about a tenth.", "Spin–orbit coupling is left out, which can move the gradients at and beside U. In our tests it moved some heavy elements' by next to nothing, and Bi's in Bi₂Se₃ by over half.", "The remaining notes are on the crystal's structure and ground state.", "Where empty 5f levels set the gap, that in r²SCAN can be far narrower than a hybrid functional's, and we haven't tested it against measurement.", "With spin–orbit coupling a gap in r²SCAN is usually too narrow, so it needn't be nearer the real one than the gap without."], "values": {"sites": {"Ba": {"Vzz_1e21_V_per_m2": -13.6, "asymmetry": 0.0, "isotope": "137Ba", "quadrupole_coupling_size_MHz": 77.7, "highest_NQR_line_MHz": 38.8}, "Pd": {"Vzz_1e21_V_per_m2": null}, "U": {"Vzz_1e21_V_per_m2": 39.3, "asymmetry": 0.0, "Vzz_axis": "along c"}, "O": {"Vzz_1e21_V_per_m2": 11.3, "asymmetry": 0.22, "isotope": "17O", "quadrupole_coupling_size_MHz": 6.98, "highest_NQR_line_MHz": 2.07}}}, "structure": {"cell": {"a": 5.396, "c": 11.733}, "sites": [["Ba", "2b", 0, 0, 0], ["Pd", "2c", "1/3", "2/3", 0.25], ["U", "2d", "2/3", "1/3", 0.25], ["O", "12i", 0.0101, 0.3739, 0.1538]], "relaxed_in": "r²SCAN", "starting_structure": "a calculated one from the Alexandria database"}, "ground_state": {"method": "r²SCAN", "program": "dft", "energy_above_hull_meV_per_atom": 65, "magnetic_order": "none"}, "notes_on_the_results": {"notes": ["In 10²¹ V/m², Vzz comes out as −2.03 (asymmetry 0.00) at Pd. That isn't given as a value, since it's what is left of large parts that cancel, on which our codes have disagreed."]}, "run_times": {"this_property": ["r²SCAN single point with electric field gradients (18 atoms, 196 k-points, 800 eV cutoff): 92 s on 4 vCPUs (Intel Xeon)."]}}